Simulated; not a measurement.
{"formula": "Ti5Ta2Nb2", "space_group": "P-1", "property": "plasma frequency and Fermi velocity", "method": {"name": "r²SCAN", "program": "The DFT code and BoltzTraP2 26.3.1", "known_error": "In our tests on 28 metals, its plasma frequencies missed the measured ones by 13% in the median and were mostly too high, most of all in the magnets Fe and FeSn, at 1.7 and 2.6 times the measured."}, "notes": ["BoltzTraP2 interpolated the bands from 15848 irreducible k-points. The sums over the Fermi surface are at 300 K, without spin–orbit coupling. The plasma frequency is Drude's, unscreened. All electrons are taken to have one mean free path λ, which isn't calculated. Correlations that make electrons heavier are left out.", "These are the figures of the magnetic order that is given, and can change much with that order."], "caution": "The crystal's structure or ground state is in some doubt; see the notes after the results.", "structure": {"cell": {"a": 2.827, "b": 7.18, "c": 8.069, "alpha": 100.52, "beta": 90.62, "gamma": 100.13}, "sites": [["Ti", "1a", 0, 0, 0], ["Ti", "2i", 0.1538, 0.3276, 0.5494], ["Ti", "2i", 0.5723, 0.3344, 0.2183], ["Ta", "2i", 0.2474, 0.6659, 0.1194], ["Nb", "2i", 0.3461, -0.0012, 0.6658]], "relaxed_in": "r²SCAN", "starting_structure": "a calculated one from the Alexandria database"}, "values": {"plasma_frequency_eV": 2.62, "rms_fermi_velocity_1e5_m_per_s": 1.93, "resistivity_times_mean_free_path_1e-16_ohm_m2": 15.2, "lowest_plasma_frequency_eV": 2.41, "highest_plasma_frequency_eV": 2.78, "resistivity_times_mean_free_path_along_best_axis_1e-16_ohm_m2": 14.2, "resistivity_times_mean_free_path_along_worst_axis_1e-16_ohm_m2": 17.2}, "ground_state": {"method": "r²SCAN", "program": "dft", "energy_above_hull_meV_per_atom": 61, "magnetic_order": "antiferromagnetic"}, "notes_on_the_results": {"notes": ["The plasma frequency is 2.78 eV at 6° from the normal to the bc plane, 2.65 at 12° from [11−1] and 2.41 at 19° from [011], with a root mean square of 2.62. On their own k-mesh, these sums have 1.24 states per eV and atom at the Fermi level.", "The resistivity times λ is 14.2 × 10⁻¹⁶ Ω m² at 32° from a, 14.6 at 22° from [10−1] and 17.2 at 20° from the normal to the ac plane, with a harmonic mean of 15.2.", "The remaining notes are on the crystal's structure and ground state.", "DFT often gives a metal weak moments that the real one lacks, so this one's may not be real."]}, "run_times": {"this_property": ["r²SCAN single point with band energies, 69 runs (18 atoms, 312 k-points, spin-polarised): from 86 s (bands at 121 k-points) to 2.6 min (bands at 320 k-points) on 16 vCPUs (AMD EPYC), summing to 2.2 h.", "BoltzTraP2, band interpolation and Boltzmann transport, 4 runs (18 atoms, 36 bands): from 7 s (121 irreducible k-points) to 48 s (2,578 irreducible k-points) on 4 vCPUs (AMD EPYC), summing to 74 s.", "BoltzTraP2, band interpolation and Boltzmann transport, 2 runs (18 atoms, 36 bands): 2.5 min (7,525 irreducible k-points) and 12 min (15,848 irreducible k-points) on 32 vCPUs.", "Together these used 43 vCPU-hours."]}}